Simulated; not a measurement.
{"formula": "Pt15Zn4Sb", "space_group": "P4/mmm", "property": "Mössbauer parameters", "of": {"nucleus": "121Sb"}, "method": {"name": "r²SCAN", "program": "dft", "known_error": "In our tests its isomer shifts missed 16 measured ones by 0.5 mm/s on average, and its quadrupole couplings missed 83 measured ones of various elements, three of them Sb's, by 10% in the median."}, "notes": ["The parameters are for atoms at rest. Velocities are for the γ ray of 37.13 keV. The coupling is eQVzz, for the ground level's tabulated quadrupole moment Q of −543 mb (Stone, IAEA, INDC(NDS)-0833, 2021).", "The isomer shift is against InSb, from the density at the nucleus by a straight line that is fitted to the measured shifts of 16 sites. In our tests that line put InSb itself at +0.47 mm/s, and not at zero. How well it ranks similar crystals hasn't been tested.", "Spin–orbit coupling is left out, which can move the gradients at and beside Pt and Sb. In our tests it moved some heavy elements' by next to nothing, and Bi's in Bi₂Se₃ by over half."], "structure": {"cell": {"a": 3.921, "c": 19.678}, "sites": [["Pt", "1a", 0, 0, 0], ["Pt", "2e", 0, 0.5, 0.5], ["Pt", "2g", 0, 0, 0.2052], ["Pt", "2g", 0, 0, 0.4017], ["Pt", "4i", 0, 0.5, 0.1074], ["Pt", "4i", 0, 0.5, 0.3037], ["Zn", "2h", 0.5, 0.5, 0.2071], ["Zn", "2h", 0.5, 0.5, 0.4017], ["Sb", "1c", 0.5, 0.5, 0]], "relaxed_in": "r²SCAN", "starting_structure": "a calculated one from the Alexandria database"}, "values": {"sites": {"Sb": {"isomer_shift_mm_per_s": -0.02, "quadrupole_coupling_mm_per_s": -2.76, "Vzz_1e21_V_per_m2": 6.29, "asymmetry": 0, "Vzz_axis": "along c"}}}, "ground_state": {"method": "r²SCAN", "program": "dft", "energy_above_hull_meV_per_atom": 13, "magnetic_order": "none"}, "notes_on_the_results": {"notes": ["By Löwdin's projections, Sb's valence shell holds 1.71 s and 3.10 p electrons, of which the p orbital along the axis of Vzz holds 1.01 electrons, and the two across it 1.04 each on average. These counts move charge from anions to cations, so they compare only between sites with like neighbours, and to about 0.03 electron. In our tests an imbalance of under 0.2 electron followed the gradient poorly. In a few test crystals an s electron was worth about −19 mm/s of shift, and a p electron +1."]}, "run_times": {"this_property": ["r²SCAN single point with electric field gradients, 2 runs (20 atoms): 14 s (324 k-points) and 25 s (676 k-points) on 16 vCPUs (AMD EPYC).", "r²SCAN single point (20 atoms, 864 k-points): 56 s on 16 vCPUs (Intel Xeon).", "Together these used 25 vCPU-minutes."]}}